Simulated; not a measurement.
{"formula": "Mg3Rh3Ge", "space_group": "R-3m", "property": "plasma frequency and Fermi velocity", "method": {"name": "r²SCAN", "program": "The DFT code and BoltzTraP2 26.3.1", "known_error": "In our tests on 28 metals, its plasma frequencies missed the measured ones by 13% in the median and were mostly too high, most of all in the magnets Fe and FeSn, at 1.7 and 2.6 times the measured."}, "notes": ["BoltzTraP2 interpolated the bands from 231 irreducible k-points. The sums over the Fermi surface are at 300 K, without spin–orbit coupling. The plasma frequency is Drude's, unscreened. All electrons are taken to have one mean free path λ, which isn't calculated. Correlations that make electrons heavier are left out."], "structure": {"cell": {"a": 8.457, "c": 5.41}, "sites": [["Mg", "9d", 0.5, 0, 0.5], ["Rh", "9e", 0.5, 0, 0], ["Ge", "3b", 0, 0, 0.5]], "relaxed_in": "r²SCAN", "starting_structure": "a calculated one from the Alexandria database"}, "values": {"plasma_frequency_eV": 3.76, "rms_fermi_velocity_1e5_m_per_s": 7.33, "resistivity_times_mean_free_path_1e-16_ohm_m2": 26.8, "lowest_plasma_frequency_eV": 3.54, "highest_plasma_frequency_eV": 3.87, "resistivity_times_mean_free_path_along_best_axis_1e-16_ohm_m2": 25.2, "resistivity_times_mean_free_path_along_worst_axis_1e-16_ohm_m2": 30.6}, "ground_state": {"method": "r²SCAN", "program": "dft", "energy_above_hull_meV_per_atom": 22, "magnetic_order": "none"}, "notes_on_the_results": {"notes": ["The plasma frequency is 3.87 eV in the ab plane and 3.54 along c, with a root mean square of 3.76. On their own k-mesh, these sums have 0.16 states per eV and atom at the Fermi level.", "The resistivity times λ is 25.2 × 10⁻¹⁶ Ω m² in the ab plane and 30.6 along c, with a harmonic mean of 26.8."]}, "run_times": {"this_property": ["r²SCAN single point with band energies, 2 runs (7 atoms, 8×8×8 k-mesh): 11 s (bands at 85 k-points) and 29 s (bands at 231 k-points) on 4 vCPUs (AMD EPYC).", "r²SCAN single point with band energies (7 atoms, 8×8×8 k-mesh, bands at 320 k-points): 9 s on 16 vCPUs (AMD EPYC).", "BoltzTraP2, band interpolation and Boltzmann transport, 2 runs (7 atoms, 3 bands): 7 s (85 irreducible k-points) and 9 s (231 irreducible k-points) on 4 vCPUs (AMD EPYC).", "Together these used 6.1 vCPU-minutes."]}}